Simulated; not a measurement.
{"formula": "Bi3TaO7", "space_group": "C222_1", "property": "Seebeck coefficient against doping and temperature", "of": {"carriers": "electrons"}, "method": {"name": "Boltzmann equation at a constant relaxation time, on HSE06's bands with spin–orbit coupling, as our own script fitted them to its levels and r²SCAN's", "program": "The DFT code and BoltzTraP2 26.3.1", "known_error": "In our only tests with gaps over 1 eV in r²SCAN, on three oxides and TiCoSb, whose gaps reach 2.2 eV, it fell short of all 14 measured coefficients, typically by a third."}, "notes": ["BoltzTraP2 interpolated the bands from 195 k-points that symmetry leaves distinct, and misses further points near the edges by about 1 meV.", "Each mass is that of one parabolic band with as many electrons and the same conductivity or Seebeck coefficient.", "The values without an axis are for grains of all orientations side by side.", "While one sign of carrier conducts, the coefficient depends on how the relaxation time changes with energy, and not on its length. The second set of values has scattering in proportion to the density of states, which in doped crystals missed measurements by more, nearly always falling short, and sometimes had the wrong sign.", "The highest power factor is sought among the dopings of 10¹⁷ to 10²¹ per cm³ that give the coefficient the carriers' own sign, and leave the Fermi level within 0.5 eV of the gap.", "Doping only moves the Fermi level in the static crystal's bands, which is crude at 10²¹ per cm³. Phonon drag and polarons are left out, and whether the crystal can be so doped or so heated isn't calculated.", "The remaining notes are on the crystal's structure and ground state.", "With spin–orbit coupling a gap in r²SCAN is usually too narrow, so it needn't be nearer the real one than the gap without."], "caution": "The crystal's structure or ground state is in some doubt; see the notes after the results.", "values": {"net_doping_per_cm3": [1e+18, 1e+19, 1e+20, 1e+21], "seebeck_coefficient_microvolt_per_K": {"300 K": [-637, -440, -250, -84], "600 K": [-716, -518, -321, -128], "900 K": [-749, -551, -352, -154]}, "seebeck_coefficient_with_scattering_by_density_of_states_microvolt_per_K": {"300 K": [-553, -357, -177, -67], "600 K": [-671, -473, -279, -111], "900 K": [-722, -524, -327, -140]}, "seebeck_coefficient_by_axis_microvolt_per_K": {"a": {"300 K": [-626, -428, -237, -70], "600 K": [-701, -503, -305, -114], "900 K": [-737, -539, -341, -146]}, "b": {"300 K": [-622, -424, -234, -75], "600 K": [-704, -506, -309, -121], "900 K": [-742, -544, -346, -151]}, "c": {"300 K": [-677, -480, -291, -104], "600 K": [-744, -545, -347, -144], "900 K": [-765, -567, -368, -164]}}, "conductivity_over_relaxation_time_1e18_per_ohm_m_s": {"300 K": [0.016, 0.16, 1.6, 14], "600 K": [0.013, 0.13, 1.3, 12], "900 K": [0.011, 0.11, 1.1, 10]}, "conductivity_over_relaxation_time_by_axis_1e18_per_ohm_m_s": {"a": {"300 K": [0.019, 0.19, 1.9, 14], "600 K": [0.014, 0.14, 1.4, 11], "900 K": [0.011, 0.11, 1.1, 9.3]}, "b": {"300 K": [0.017, 0.17, 1.6, 12], "600 K": [0.013, 0.13, 1.2, 10], "900 K": [0.01, 0.1, 1.0, 8.7]}, "c": {"300 K": [0.013, 0.13, 1.3, 15], "600 K": [0.014, 0.14, 1.4, 14], "900 K": [0.013, 0.13, 1.3, 12]}}, "fermi_level_above_the_conduction_band_bottom_eV": {"300 K": [-0.12, -0.06, 0.0, 0.1], "600 K": [-0.31, -0.19, -0.07, 0.08], "900 K": [-0.52, -0.34, -0.16, 0.05]}, "conductivity_mass_in_electron_masses": {"300 K": [1.7, 1.7, 1.8, 2.1], "600 K": [2.1, 2.1, 2.1, 2.4], "900 K": [2.5, 2.5, 2.5, 2.8]}, "seebeck_mass_in_electron_masses": {"300 K": [3.1, 3.1, 3.2, 2.9], "600 K": [2.8, 2.8, 2.8, 2.4], "900 K": [2.4, 2.4, 2.4, 2.1]}, "highest_power_factor_over_relaxation_time_1e10_W_per_m_K2_s": {"300 K": 13, "600 K": 21, "900 K": 25}, "doping_at_that_power_factor_per_cm3": {"300 K": 4e+20, "600 K": 5e+20, "900 K": 7e+20}, "seebeck_coefficient_at_that_power_factor_microvolt_per_K": {"300 K": -152, "600 K": -182, "900 K": -188}, "gap_of_these_bands_eV": 3.0}, "structure": {"cell": {"a": 7.876, "b": 10.931, "c": 7.608}, "sites": [["Bi", "4a", 0.0475, 0, 0], ["Bi", "8c", 0.2388, 0.2553, 0.7573], ["Ta", "4a", 0.5052, 0, 0], ["O", "4b", 0, 0.1354, 0.25], ["O", "4b", 0, 0.5527, 0.25], ["O", "4b", 0, 0.863, 0.25], ["O", "8c", 0.161, 0.3701, 0.0518], ["O", "8c", 0.2027, 0.3855, 0.4612]], "relaxed_in": "r²SCAN", "starting_structure": "a calculated one from the Alexandria database"}, "ground_state": {"method": "r²SCAN", "program": "dft", "energy_above_hull_meV_per_atom": 20, "magnetic_order": "none"}, "notes_on_the_results": {"notes": ["The bands are r²SCAN's, corrected by a fit to HSE06's own levels at 38 k-points. Near the edges the fit misses a point that is left out of it by about 4 meV, on average.", "The bands have a gap of 3.00 eV, against a gap of 2.36 eV in r²SCAN with spin–orbit coupling.", "Within 0.3 eV of their bottom, the conduction bands have minima at a point near k = (0.43, 0, 0.21) (4 valleys, in one spin–orbit branch), at the zone-boundary point k = (0, 1, 0) (one valley, 0.02 eV higher), at a point near k = (0.33, 0, 0) (2 valleys, in one spin–orbit branch, 0.05 eV higher), at a point near k = (0.5, 0, 0.44) (4 valleys, in one spin–orbit branch, 0.24 eV higher) and further off at other points. Here k is in the reciprocal axes of the conventional cell. Valleys with a barrier of under 15 meV between them count as one. Where the coupling parts the spins, a valley that is named for a point may lie beside it.", "The remaining notes are on the crystal's structure and ground state.", "The crystal lies 20 meV per atom above another structure of this formula, one built by analogy with a form of Gd₃TaO₇, in space group P-1.", "Without spin–orbit coupling, a wide gap in r²SCAN of an oxide of Bi is typically within about 10% of the measured edge of absorption."]}, "run_times": {"this_property": ["r²SCAN+SOC single point with band energies, 8 runs (22 atoms, 36 k-points): from 18 s (bands at 5 k-points) to 1.9 min (bands at 51 k-points) on 16 vCPUs, summing to 8.8 min.", "Gaussian-process model of a hybrid's correction to the bands, 3 runs: 2 to 3 s each on 4 vCPUs (AMD EPYC), summing to 8 s.", "HSE06+SOC single point with band energies, 5 runs (22 atoms, 3×3×3 k-mesh, bands at 6 k-points, light settings): 93 s to 3.5 min each on 32 vCPUs, summing to 12 min.", "BoltzTraP2, band interpolation and Boltzmann transport (22 atoms, 22 bands, 195 irreducible k-points): 5 s on 4 vCPUs (AMD EPYC).", "BoltzTraP2, band interpolation and search for valleys (22 atoms, 22 bands, 195 irreducible k-points): 3 s on 4 vCPUs (AMD EPYC).", "Together these used 9.0 vCPU-hours."]}}